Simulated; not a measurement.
{"formula": "Li2MoO3(TeO3)", "space_group": "P2_1/c", "property": "relaxed structure and ground state", "method": {"name": "SCAN", "program": "VASP 6.6.1", "in_general": "The crystal is relaxed with density functional theory in VASP, a plane-wave PAW code, using SCAN, a meta-GGA functional, with spin. DFT starts from a learned potential's guess (PET-MAD or PET-OMat) where that lies near the starting structure, and from the starting structure too where the guess goes far. A few collinear magnetic orders are tried wherever a moment survives, and the relaxation keeps the starting symmetry unless such an order lowers it. All this is at 0 K, for perfectly ordered crystals, without zero-point energy, spin–orbit coupling, a Hubbard U or long-range dispersion forces. VASP gives the energies, forces and stresses, and our own optimiser moves the atoms and the cell, with the stress corrected for the finite cutoff."}, "values": {"volume_Å3_per_atom": 12.1, "density_g_per_cm3": 4.58, "formation_energy_eV_per_atom": -1.961, "band_gap_eV": 3.34, "least_direct_gap_eV": 3.44, "magnetic_order": "none"}, "structure": {"cell": {"a": 5.366, "b": 13.009, "c": 8.418, "beta": 124.56}, "sites": [["Li", "4e", 0.0344, 0.0695, 0.2337], ["Li", "4e", 0.2581, 0.1465, 0.0151], ["Mo", "4e", 0.4722, 0.089, 0.754], ["Te", "4e", 0.1872, 0.7072, 0.9368], ["O", "4e", 0.162, 0.0547, 0.7648], ["O", "4e", 0.1948, 0.6911, 0.7101], ["O", "4e", 0.2167, 0.2495, 0.6902], ["O", "4e", 0.3033, 0.0215, 0.1618], ["O", "4e", 0.3119, 0.091, 0.5071], ["O", "4e", 0.3344, 0.6552, 0.466]], "relaxed_in": "SCAN", "starting_structure": "a measured one from the Crystallography Open Database", "before_relaxation": {"space_group": "P2_1/c", "cell": {"a": 5.383, "b": 13.003, "c": 8.454, "beta": 124.62}, "sites": [["Li", "4e", 0.0323, 0.07, 0.2329], ["Li", "4e", 0.2581, 0.1476, 0.0164], ["Mo", "4e", 0.4702, 0.0897, 0.7528], ["Te", "4e", 0.1861, 0.7078, 0.9346], ["O", "4e", 0.1642, 0.0534, 0.7641], ["O", "4e", 0.1935, 0.6919, 0.7115], ["O", "4e", 0.2164, 0.2489, 0.6916], ["O", "4e", 0.3038, 0.0197, 0.1633], ["O", "4e", 0.3102, 0.0909, 0.5079], ["O", "4e", 0.3346, 0.6559, 0.4671]]}}, "measured": ["Measured at 293 K: a = 5.383 Å, b = 13.003 Å, c = 8.454 Å and β = 124.62° (Nguyen and Halasyamani, Inorganic Chemistry, 2012; COD 4330275). The relaxed volume is 0.6% smaller. In the measured cell, the relaxed fractional coordinates put every atom within 0.03 Å of its measured place."], "notes_on_the_results": {"notes": ["Relaxed Li₂MoO₃(TeO₃): space group P2_1/c, 40 atoms in the primitive cell, 12.10 Å³ per atom, 4.58 g/cm³", "Neighbours: Li1 has 5 O (4 at 1.92 to 2.05 and 1 at 2.65 Å) [1 more O at 2.99 Å]. Li2 has 5 O at 1.97 to 2.21 Å. Mo has 6 O (3 at 1.74 to 1.77 and 3 at 2.11 to 2.39 Å) [MoO₆ octahedron, uneven bonds, angles 75 to 105°]. Te has 3 O (1 at 1.87, 1 at 1.92 and 1 at 1.94 Å) [TeO₃ trigonal pyramid]. O1 has 1 Mo at 1.77 Å and 2 Li at 1.93 and 2.21 Å. O2 has 1 Te at 1.94 Å, 1 Mo at 2.11 Å and 1 Li at 2.15 Å. O3 has 1 Te at 1.87 Å, 2 Li at 2.10 and 2.65 Å and 1 Mo at 2.39 Å. O4 has 1 Mo at 1.75 Å and 2 Li at 1.96 and 1.97 Å. O5 has 1 Mo at 1.74 Å and 1 Li at 1.92 Å. O6 has 1 Te at 1.92 Å, 2 Li at 2.05 and 2.10 Å and 1 Mo at 2.15 Å. The shortest Li–Li distance is 2.89 Å and Li–Mo 3.10 Å.", "Formation energy: −1.961 eV per atom, from bcc Li (space group Im-3m), bcc Mo (space group Im-3m), trigonal Te (space group P3_121) and O₂ molecules.", "Magnetism: no moments survive from a start with parallel spins.", "Band gap (SCAN): 3.34 eV, indirect, from Γ to the zone-boundary point k = (0, 0.5, 0.5). The least direct gap is 3.44 eV, at Γ. Here k is in the reciprocal axes of the conventional cell."]}, "run_times": {"this_calculation": ["The learned potential PET-MAD, first guess at the structure, which DFT may not use (40 atoms): 56 s on 4 vCPUs (AMD EPYC).", "VASP, SCAN single point, 2 runs (40 atoms): 9.0 min (48 k-points) and 10 min (12 k-points, spin-polarised, light settings) on 16 vCPUs (AMD EPYC).", "The learned potential PET-OMat, finite-difference Hessian to precondition DFT's relaxation (40 atoms): 15 s on 4 vCPUs (Intel Xeon).", "VASP, SCAN relaxation (40 atoms, 12 k-points, 5 steps): 22 min on 16 vCPUs (AMD EPYC).", "VASP, SCAN single point with band energies (40 atoms, 20 k-points, bands at 108 k-points): 36 min on 16 vCPUs (AMD EPYC).", "Together these used 21 vCPU-hours."]}}